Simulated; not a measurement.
{"formula": "Gd3Ga5O12", "space_group": "Ia-3d", "property": "relaxed structure and ground state", "method": {"name": "rev-vdW-DF2", "program": "VASP 6.6.1", "in_general": "The crystal is relaxed with density functional theory in VASP, a plane-wave PAW code, using rev-vdW-DF2, a nonlocal van der Waals functional, with spin. DFT starts from a learned potential's guess (PET-MAD or PET-OMat) where that lies near the starting structure, and from the starting structure too where the guess goes far. A few collinear magnetic orders are tried wherever a moment survives, and the relaxation keeps the starting symmetry unless such an order lowers it. All this is at 0 K, for perfectly ordered crystals, without zero-point energy, spin–orbit coupling or a Hubbard U. VASP gives the energies, forces and stresses, and our own optimiser moves the atoms and the cell, with the stress corrected for the finite cutoff."}, "structure": {"cell": {"a": 12.439}, "sites": [["Gd", "24c", 0.125, 0, 0.25], ["Ga", "16a", 0, 0, 0], ["Ga", "24d", 0.375, 0, 0.25], ["O", "96h", 0.028, 0.0551, 0.6496]], "relaxed_in": "rev-vdW-DF2", "starting_structure": "a measured one from the Crystallography Open Database", "before_relaxation": {"space_group": "Ia-3d", "cell": {"a": 12.383}, "sites": [["Gd", "24c", 0.125, 0, 0.25], ["Ga", "16a", 0, 0, 0], ["Ga", "24d", 0.375, 0, 0.25], ["O", "96h", 0.0289, 0.0542, 0.6494]]}}, "values": {"volume_Å3_per_atom": 12.03, "density_g_per_cm3": 6.99, "formation_energy_eV_per_atom": -2.66, "band_gap_eV": 3.21, "least_direct_gap_eV": 3.21, "magnetic_order": "antiferromagnetic", "net_spin_moment_μB_per_formula_unit": 0.0, "largest_atomic_spin_moment_μB": 6.83}, "measured": ["Measured at an unlisted temperature: a = 12.383 Å (Sawada, Journal of Solid State Chemistry, 1997; COD 9013458). The relaxed volume is 1.4% larger. In the measured cell, the relaxed fractional coordinates put every atom within 0.02 Å of its measured place."], "notes_on_the_results": {"notes": ["Relaxed Gd₃Ga₅O₁₂: space group Ia-3d, 80 atoms in the primitive cell, 12.03 Å³ per atom, 6.99 g/cm³", "Neighbours: Gd has 8 O (4 at 2.38 and 4 at 2.47 Å). Ga1 has 6 O at 2.01 Å [GaO₆ octahedron, angles 85 to 95°]. Ga2 has 4 O at 1.87 Å [GaO₄ tetrahedron, angles 99 to 115°]. O has 2 Ga at 1.87 and 2.01 Å (127° apart) and 2 Gd at 2.38 and 2.47 Å. The shortest Gd–Ga distance is 3.11 Å, Ga–Ga 3.48 Å and Gd–Gd 3.81 Å.", "Formation energy: −2.660 eV per atom, from hcp Gd (space group P6_3/mmc, antiferromagnetic in rev-vdW-DF2, unlike the real metal), α-Ga (space group Cmce) and O₂ molecules.", "Magnetism: antiferromagnetic, with no net moment. Spins are opposed in half of the Gd–Gd pairs at 3.81 Å. The spins form alternating (111) layers, 1.8 Å apart. The moments within atomic spheres, whose radii are about 0.4 of each atom's shortest bond and so grow with it, are Gd ±6.83 μB. A doubled cell would be over our limit of 80 atoms, so spins that are one cell apart were parallel in every start.", "This is the lowest state found from four collinear starts. On the structure relaxed from parallel spins, rougher runs with fewer k-points give the states these energies in meV per Gd, by the share of Gd–Gd pairs that are opposed: this order (half at 3.81 Å, half at 5.82 Å and none at 6.22 Å), −0.7; half at 3.81 Å, half at 5.82 Å and all at 6.22 Å, −0.7; none at 3.81 Å, all at 5.82 Å and all at 6.22 Å, −0.1; parallel, 0. With the full k-points, and relaxed only where that promised a gain, this state lies 0.7 meV per Gd below parallel spins. This order promised next to none, so its structure is the one to which the parallel start relaxed.", "Band gap (rev-vdW-DF2): 3.21 eV, direct, at Γ."]}, "run_times": {"this_calculation": ["The learned potential PET-OMat, first guess at the structure, which DFT may not use (80 atoms): 6 s on 4 vCPUs (AMD EPYC).", "VASP, rev-vdW-DF2 single point, 7 runs (80 atoms, spin-polarised): from 10 min (2×2×2 k-mesh, light settings) to 36 min (3×3×3 k-mesh) on 32 vCPUs, summing to 2.3 h.", "The learned potential PET-OMat, finite-difference Hessian to precondition DFT's relaxation (80 atoms): 7 s on 4 vCPUs (AMD EPYC).", "VASP, rev-vdW-DF2 relaxation (80 atoms, 2×2×2 k-mesh, spin-polarised, 3 steps): 52 min on 32 vCPUs (AMD EPYC).", "VASP, rev-vdW-DF2 single point with band energies (80 atoms, 3×3×3 k-mesh, bands at 16 k-points, spin-polarised): 91 min on 32 vCPUs (AMD EPYC).", "Together these used 149 vCPU-hours."]}}